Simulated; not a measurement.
{"formula": "IrF3", "space_group": "C2/m", "property": "one free layer's structure and bands, and the energy to peel it off the crystal", "method": {"name": "r²SCAN+rVV10, with HSE06 for the gap that is marked so", "program": "dft", "known_error": "In our tests its exfoliation energies lay within the wide scatter of measurements for three crystals and 35% under the one measurement for a fourth, the gaps of 11 monolayers were on average a fifth narrower than tunnelling spectra give on a substrate (which itself narrows them), and the ionisation energies of three dichalcogenides were within 0.15 eV of the usual values on a substrate, so that with the narrow gaps their affinities came out 0.4 to 0.6 eV too large, while wide-gap BN's ionisation energy was 1.5 eV too small. Those tests were all without HSE06."}, "notes": ["Here k is in the reciprocal vectors of the layer's cell.", "The layer's other figures leave out spin–orbit coupling.", "The shortest contact between the crystal's layers is F–F.", "The layer was relaxed with about 14 Å of vacuum between its images, keeping its symmetry, and wasn't tested for distortions or unstable vibrations. Its cell is converged to about 0.3% by its stress, with any steps made between relaxations in fixed cells.", "The space group and the ground state are the bulk crystal's, as are the sizes of the errors in the later notes, though their warnings about the method hold for the layer too.", "The remaining notes are on the crystal's structure and ground state.", "In our tests on compounds of Rh, Ir, Pd, Pt or Au with oxygen or a halogen, the gap in r²SCAN+rVV10 was typically 30 to 50% narrower than HSE06's, which may itself be too wide."], "caution": "Some of these results are doubtful; see the notes after them.", "values": {"exfoliation_energy_meV_per_Å2": 17.2, "exfoliation_energy_meV_per_atom": 54, "exfoliation_energy_from_a_better_stacking_meV_per_Å2": 19.2, "layer_band_gap_eV": 2.38, "layer_gap_is_direct": false, "layer_least_direct_gap_eV": 2.49, "layer_valence_top_at": "a point near k = (0.17, 0.08)", "layer_conduction_bottom_at": "K", "layer_band_gap_hse06_eV": 4.02, "layer_band_gap_with_spin_orbit_eV": 2.27, "layer_ionisation_energy_eV": 6.95, "layer_electron_affinity_eV": 4.57, "layer_magnetic_order": "none", "layer_thickness_between_outermost_nuclei_Å": 1.99, "layer_strain_when_freed_percent": {"least": -0.3, "greatest": -0.2}, "layer_spacing_in_the_crystal_Å": 4.23, "shortest_contact_between_layers_Å": 2.83}, "structure": {"free_layer": {"layer_group_in_its_standard_setting": "p-31m", "cell": {"a": 5.381, "b": 5.381, "gamma": 120.0}, "columns": ["element", "x", "y", "height_Å"], "atoms": [["Ir", 0.3333, 0.6667, 0.0], ["Ir", 0.6667, 0.3333, 0.0], ["F", 0.0, 0.6519, -0.996], ["F", 0.3481, 0.3481, -0.996], ["F", 0.6519, 0.0, -0.996], ["F", 0.0, 0.3481, 0.996], ["F", 0.3481, 0.0, 0.996], ["F", 0.6519, 0.6519, 0.996]], "relaxed_in": "r²SCAN+rVV10"}, "bulk_crystal": {"cell": {"a": 5.395, "b": 9.335, "c": 4.595, "beta": 113.08}, "sites": [["Ir", "4g", 0, 0.1665, 0], ["F", "4i", 0.2299, 0, 0.2341], ["F", "8j", 0.2483, 0.1736, 0.7664]], "relaxed_in": "r²SCAN+rVV10", "starting_structure": "a calculated one from the Open Quantum Materials Database"}}, "ground_state": {"method": "r²SCAN+rVV10", "program": "dft", "energy_above_hull_meV_per_atom": 102, "magnetic_order": "none"}, "notes_on_the_results": {"notes": ["By an estimate from runs of rigid layers, the crystal would gain 2.0 meV/Å² by sliding its layers to another stacking.", "Where the edges lie is less sure than the gap, since other valleys may come close.", "In HSE06, by the DFT code, at the same positions and without spin–orbit coupling, the layer's gap is 4.02 eV, indirect by 0.13 eV. The crystal's gap in HSE06 is 3.71 eV.", "In the DFT code's r²SCAN+rVV10, the layer's gap is 2.27 eV with spin–orbit coupling and 2.38 eV without.", "The remaining notes are on the crystal's structure and ground state.", "The crystal lies 102 meV per atom above another structure of this formula, a measured one (COD 2310601) in space group R-3c."]}, "run_times": {"this_property": ["r²SCAN+rVV10 single point, 11 runs (8 atoms): from 5 s (25 k-points, cell with vacuum) to 15 s (175 k-points) on 4 vCPUs (Intel Xeon), summing to 1.9 min.", "r²SCAN+rVV10 relaxation in a fixed cell, 3 runs (8 atoms, 25 k-points, cell with vacuum): from 8 s (3 steps) to 13 s (5 steps) on 4 vCPUs (Intel Xeon), summing to 32 s.", "r²SCAN+rVV10 single point with band energies, 4 runs (8 atoms, 25 k-points, cell with vacuum): from 14 s (bands at 37 k-points) to 22 s (bands at 40 k-points) on 4 vCPUs (Intel Xeon), summing to 72 s.", "HSE06 single point with band energies, 2 runs (8 atoms, bands at 3 k-points): 18 s (105 k-points) and 41 s (48 k-points) on 16 vCPUs (Intel Xeon).", "r²SCAN+rVV10+SOC single point with band energies, 2 runs (8 atoms, 32 k-points, cell with vacuum): 9 s (with a search for the band edges over many further k-points) and 15 s (bands at 13 k-points) on 16 vCPUs (Intel Xeon).", "Together these used 37 vCPU-minutes."]}}